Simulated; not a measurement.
{"formula": "TiN", "space_group": "Fm-3m", "property": "the elastic constants, and the bulk, shear and Young's moduli, in HSE06+D3", "method": {"name": "small strains in HSE06, starting from the crystal as relaxed in HSE06+D3", "program": "dft", "run_in": "HSE06+D3", "as_run": ["The DFT code strained the relaxed crystal in HSE06+D3. Its stresses are corrected for a coarse k-mesh by runs of r²SCAN+rVV10. r²SCAN has next to no gap there, so that correction is rough."], "in_general": "The crystal is relaxed in HSE06, with D3 dispersion if its ground state is in HSE06+D3 or has layers, chains or molecules, and strained slightly along each independent direction, in its magnetic order. Each cell's atoms are relaxed on a coarse k-mesh, and r²SCAN's change of stress on a fine one corrects for that, except in magnetic, correlated or nearly gapless insulators. The moduli are Hill's means at 0 K. The DFT code relaxes the crystal and each strained cell's atoms, and gives the stresses. Our own scripts combine them and fit the constants."}, "caution": "Some of these results are doubtful; see the notes after them.", "structure": {"cell": {"a": 4.16}, "sites": [["Ti", "4a", 0, 0, 0], ["N", "4b", 0.5, 0.5, 0.5]], "relaxed_in": "HSE06+D3", "starting_structure": "a measured one from the Crystallography Open Database"}, "values": {"bulk_modulus_in_HSE06+D3_in_GPa": 338, "shear_modulus_in_HSE06+D3_in_GPa": 230, "Young's_modulus_in_HSE06+D3_in_GPa": 562}, "notes_on_the_results": {"notes": ["The DFT code strained the relaxed crystal in HSE06+D3. Its stresses are corrected for a coarse k-mesh by runs of r²SCAN+rVV10. r²SCAN has next to no gap there, so that correction is rough.", "Elastic constants in GPa (atoms relaxed under strains of about 2%): C₁₁ = 734, C₁₂ = 141, C₄₄ = 194.", "A polycrystal, by Hill's mean: bulk modulus 338 GPa, shear modulus 230 GPa, Young's modulus 562 GPa, Poisson's ratio 0.22.", "With 3,375 k-points on the coarse mesh in place of 2,197, the bulk and shear moduli are 338 and 230 GPa, and single strains' stiffnesses move by up to 2%.", "Held at the hybrid's lattice and not its own, and with its atoms relaxed, r²SCAN+rVV10 gives a bulk modulus of 366 GPa and a shear modulus of 231 GPa."], "on_the_method": {"caveats": ["With 3,375 k-points on the coarse mesh in place of 2,197, the bulk and shear moduli are 338 and 230 GPa, and single strains' stiffnesses move by up to 2%."]}}, "run_times": {"this_calculation": ["r²SCAN+rVV10 relaxation in a fixed cell for the elastic constants (2 atoms, 28×28×28 k-mesh, 1 step): 10 s on 4 vCPUs (Intel Xeon).", "r²SCAN+rVV10 relaxation in a fixed cell for the elastic constants, 2 runs (2 atoms, 28×28×28 k-mesh, 1 step): 6 to 7 s each on 16 vCPUs (AMD EPYC).", "HSE06+D3 relaxation in a fixed cell for the elastic constants, 2 runs (2 atoms, 13×13×13 k-mesh, 1 step): 37 to 58 s each on 16 vCPUs.", "r²SCAN+rVV10 single point for the elastic constants, 6 runs (2 atoms): from 6 s (13×13×13 k-mesh) to 26 s (28×28×28 k-mesh) on 4 vCPUs (Intel Xeon), summing to 76 s.", "HSE06+D3 single point for the elastic constants, 2 runs (2 atoms, 15×15×15 k-mesh): 82 s to 1.8 min each on 16 vCPUs.", "Together these used 85 vCPU-minutes."]}}